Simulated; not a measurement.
{"formula": "GdSi", "space_group": "Pnma", "property": "relaxed structure and ground state", "method": {"name": "LDA", "program": "dft", "in_general": "The crystal is relaxed with density functional theory in a plane-wave PAW code, using LDA, the local density approximation, with spin. DFT starts from a learned potential's guess (PET-MAD or PET-OMat) where that lies near the starting structure, and from the starting structure too where the guess goes far. A few collinear magnetic orders are tried wherever a moment survives, and the relaxation keeps the starting symmetry unless such an order lowers it. All this is at 0 K, for perfectly ordered crystals, without zero-point energy, spin–orbit coupling, a Hubbard U or long-range dispersion forces.", "caveats": ["Its PAW files were made for PBE, and in tests two programs' LDA formation energies typically differed by 0.01 eV per atom, and by 0.02 in oxides."]}, "values": {"volume_Å3_per_atom": 21.01, "density_g_per_cm3": 7.33, "formation_energy_eV_per_atom": -0.864, "band_gap_eV": 0.0, "magnetic_order": "antiferromagnetic", "net_spin_moment_μB_per_formula_unit": 0.0, "largest_atomic_spin_moment_μB": 7.0}, "structure": {"cell": {"a": 7.851, "b": 3.793, "c": 5.644}, "sites": [["Gd", "4c", 0.1792, 0.25, 0.1142], ["Si", "4c", 0.037, 0.25, 0.6273]], "relaxed_in": "LDA", "starting_structure": "a measured one from the Crystallography Open Database", "before_relaxation": {"space_group": "Pnma", "cell": {"a": 7.973, "b": 3.858, "c": 5.753}, "sites": [["Gd", "4c", 0.1791, 0.25, 0.1143], ["Si", "4c", 0.0371, 0.25, 0.6269]]}}, "measured": ["Measured at an unlisted temperature: a = 7.973 Å, b = 3.858 Å and c = 5.753 Å (Nagaki and Simon, Acta Crystallographica C, 1990; COD 9007791). The relaxed volume is 5.0% smaller. In the measured cell, the relaxed fractional coordinates put every atom within 0.01 Å of its measured place."], "notes_on_the_results": {"notes": ["Relaxed GdSi: space group Pnma, 8 atoms in the primitive cell, 21.01 Å³ per atom, 7.33 g/cm³", "Neighbours: Gd has 7 Si at 2.93 to 3.12 Å and 8 Gd (4 at 3.58, 2 at 3.63 and 2 at 3.79 Å). Si has 2 Si at 2.45 Å (101° apart) and 7 Gd at 2.93 to 3.12 Å.", "Formation energy: −0.864 eV per atom, from hcp Gd (space group P6_3/mmc, antiferromagnetic in LDA, unlike the real metal) and Si (space group Fd-3m).", "Magnetism: undecided, since the lowest states are too close to rank with confidence. One has a net moment of 7.2 μB per formula unit, and the results here are for another, which is antiferromagnetic, with no net moment. Spins are opposed in half of the Gd–Gd pairs at 3.58 Å and in half at 3.63 Å. The moments within atomic spheres, whose radii are about 0.4 of each atom's shortest bond and so grow with it, are Gd ±7.00 μB.", "This is the lowest state found from 13 collinear starts. On the structure relaxed from parallel spins, rougher runs with fewer k-points give the states these energies in meV per Gd, by the share of Gd–Gd pairs that are opposed: this order (half at 3.58 Å, half at 3.63 Å, all at 4.20 Å, none at 5.64 Å and 1/3 at 5.67 Å), −2.5; half at 3.58 Å, half at 3.63 Å, half at 4.20 Å, none at 5.64 Å and half at 5.67 Å, −0.4; half at 3.58 Å, half at 3.63 Å, none at 4.20 Å, none at 5.64 Å and 2/3 at 5.67 Å, −0.3; parallel, 0; all at 3.58 Å, none at 3.63 Å, all at 4.20 Å, none at 5.64 Å and all at 5.67 Å, +8.3. With each relaxed and with the full k-points, this state lies 2.8 meV per Gd below parallel spins. The list leaves out further states, from +1.2 up.", "Band gap (LDA): none, so it is a metal. The density of states at the Fermi level, averaged over about 0.1 eV, is 0.51 per eV per atom."]}, "run_times": {"this_calculation": ["LDA single point, 13 runs (8 atoms, spin-polarised): from 6 s (48 k-points) to 34 s (560 k-points) on 4 vCPUs, summing to 3.3 min.", "LDA single point, 10 runs (16 atoms, spin-polarised): from 6 s to 24 s (both of those: 5×5×5 k-mesh, light settings) on 16 vCPUs, summing to 1.9 min.", "LDA relaxation, 2 runs (spin-polarised, 5 steps): 7 s (8 atoms, 240 k-points) and 22 s (16 atoms, 280 k-points) on 16 vCPUs (AMD EPYC).", "LDA single point with band energies (16 atoms, 280 k-points, bands at 172 k-points, spin-polarised): 32 s on 16 vCPUs (AMD EPYC).", "Together these used 60 vCPU-minutes."]}}